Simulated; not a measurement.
{"step": "CH3CNH* → CH2CNH* + H*", "face": "Pt(111)", "about": "Part of a network of reactions for the thermal atomic layer deposition of Pt on itself. The slab was cut from the crystal at rev-vdW-DF2's lattice (a = 3.954 Å), and is 6.8 Å thick, with its lowest 50% of atoms held. In rev-vdW-DF2's tests of this slab with Cl, CO and an adatom, a finer k-mesh than the energies' moved an energy of adsorption by up to 0.02 eV (1.5%), a wider cell (where the site was the same) by 0.03 eV (1.7%), and more held layers by 0.04 eV (2.7%), where the percentages are of those energies' mean size.", "method": "Plane-wave PAW DFT in our DFT code. rev-vdW-DF2 made the structures and vibrations, from starts that learned potentials proposed, and r²SCAN+rVV10, optB88-vdW and RPBE are single points on those structures. optB88-vdW is close kin to rev-vdW-DF2, so their agreement shows little, and RPBE has no dispersion, so it binds large fragments too weakly. A star marks what is adsorbed. Each fragment is alone in its cell on a clean face, where a film that grows is crowded and rough. Energies are electronic, with no zero-point energy unless they say so. The slab is Pt76, with its lowest 38 atoms held, in a cell of 1.29 nm² by 25 Å, with a dipole correction. Its k-mesh is 2×2 shifted for structures and 3×3 shifted for energies, which are extrapolated from a Gaussian smearing of 0.2 eV. Each energy had a search for lower electronic states. rev-vdW-DF2's also tested for a magnet, and the other methods have spin only where it found one. Wavenumbers are with the slab held still, so by the reduced mass the stretch of a bond to one of its atoms is too low, by up to about half where that atom is much the lighter. Reactants and products are each at their lowest found, and apart, from runs that aren't among those timed here. Atoms count as bonded within 1.22 times the sum of their covalent radii plus 0.1 Å, and hollows of different stacking aren't told apart.", "search": "The learned potential PET-MAD began 18 scans and 40 guesses with the bonds half made, and refined the lowest, which it also tried at 24 other places. Another learned potential climbed from 32 copies of the lowest tops. DFT tried 4 of the lowest paths, and a lower one may exist. Moves between sites and conformers are taken to be faster than the step. One calculator jumped between all these structures, which is the likely cause of any warning on its trajectory's energy.", "known_errors": ["Against 15 barriers of small molecules on Ru, Rh, Ir and NiAl, derived from measurements (three are those of functionals that match molecular beams, one of them RPBE), the mean absolute error was 0.41 eV (46% of the mean size) in rev-vdW-DF2, 0.50 (55%) in r²SCAN+rVV10, 0.35 (39%) in optB88-vdW and 0.16 (18%) in RPBE. On average rev-vdW-DF2 put the 7 from the gas 0.56 eV (77%) too low, the 5 splittings on the surface 0.29 eV (31%) too low and the 3 recombinations 0.28 eV (22%) too high. In rev-vdW-DF2, 29 differences between them of over 0.2 eV (0.87 on average) were 58% off, and 86% had the right sign. So rev-vdW-DF2 missed our pass mark (0.2 eV and 25%, with differences under 50% off and 85% right in sign). RPBE met it. Trends between faces are barely tested. No measured case had a halogen, a precursor or a large ligand, or was on Mo or a silicide.", "A random 162 steps were searched again on PET-MAD alone, about three times as hard and from another seed. In rev-vdW-DF2 its top was over 0.1 eV lower (about 14% of a typical barrier) in 24, and that much higher in 11. Only 10 of the lower ones were converged saddles that lead to the products, and those were at most 0.5 eV lower.", "As a test of the program alone, VASP made r²SCAN+rVV10 single points on the same structures for 1099 steps of smaller fragments without spin. Its barriers differed from our DFT code's by a mean 0.004 eV (0.6% of their mean size), and by at most 0.03."], "outcome": "The top is a saddle that was converged on DFT's forces, with a negative curvature along its mode. DFT relaxations from its two sides gave the structures before and after it. Those could stop at 0.05 eV/Å, so either may be a shelf and no true minimum.", "top_above_the_reactants_eV": {"rev-vdW-DF2": 1.34, "r²SCAN+rVV10": 1.32, "optB88-vdW": 1.42, "RPBE": 1.62, "range": "0.30 eV, 21% of their mean size (0.10 eV without RPBE)"}, "reaction_energy_eV": {"rev-vdW-DF2": 0.54, "r²SCAN+rVV10": 0.36, "optB88-vdW": 0.67, "RPBE": 0.84, "range": "0.48 eV, 80% of their mean size (0.31 eV without RPBE)", "signs": "agree"}, "rates": {"about": "By transition-state theory, at kT/h over the highest in free energy of the top and the two sides, with no tunnelling, diffusion or count of equivalent paths. Where two fragments meet, a constant is per site, and is to be multiplied by both coverages. The adsorbate's atoms vibrate harmonically on a rigid slab, with imaginary modes and those under 50 cm⁻¹ raised to that, which understates the entropy of what is loosely bound.", "°C": [200, 300, 400], "forward": {"rev-vdW-DF2_zero_point_change_to_the_top_eV": -0.18, "rev-vdW-DF2_prefactor_over_the_top_at_300_°C_per_s": "9.7e+11", "log10_rate_constant_per_s": {"rev-vdW-DF2": [-0.4, 1.8, 3.4], "r²SCAN+rVV10": [-0.2, 2.0, 3.5], "optB88-vdW": [-1.2, 1.1, 2.8], "RPBE": [-3.4, -0.7, 1.2], "range": [3.2, 2.7, 2.3], "range_without_RPBE": [1.0, 0.9, 0.7]}}, "backward": {"rev-vdW-DF2_zero_point_change_to_the_top_eV": -0.01, "rev-vdW-DF2_prefactor_over_the_top_at_300_°C_per_s": "7.8e+12", "log10_rate_constant_per_s": {"rev-vdW-DF2": [4.4, 6.0, 7.0], "r²SCAN+rVV10": [2.8, 4.6, 5.9], "optB88-vdW": [5.0, 6.4, 7.4], "RPBE": [4.6, 6.1, 7.1], "range": [2.2, 1.8, 1.5], "range_without_RPBE": [2.2, 1.8, 1.5]}}}, "in_rev-vdW-DF2": {"apart": {"CH3CNH*": "C to 1 Pt; N to 1 Pt", "CH2CNH*": "C to 1 Pt; C to 2 Pt; N to 1 Pt", "H*": "H to 3 Pt"}, "along_the_path": {"before": {"eV_against_the_top_on_the_structures_mesh": -1.36, "parting_C1–H2_Å": 1.1, "bonded": "C to 1 Pt; N to 1 Pt"}, "top": {"eV_against_the_top_on_the_structures_mesh": 0.0, "parting_C1–H2_Å": 1.71, "bonded": "H to 1 Pt; C to 1 Pt; N to 2 Pt"}, "after": {"eV_against_the_top_on_the_structures_mesh": -0.41, "parting_C1–H2_Å": 3.35, "bonded": "H to 1 Pt; C to 1 Pt; N to 2 Pt"}}, "at_the_top": {"bonds_to_the_slab_Å": {"H2–Pt(s)": [1.66], "C5–Pt(s)": [1.97], "N6–Pt(s)": [2.1, 2.17]}, "own_bonds_Å": {"C1–H3": 1.1, "C1–H4": 1.09, "C1–C5": 1.39, "C5–N6": 1.38, "N6–H7": 1.03}, "bader_charge_e": -0.09, "bader_charges_e": {"C1": -0.06, "H2": 0.08, "H3": 0.05, "H4": 0.08, "C5": 0.35, "N6": -0.99, "H7": 0.4}, "work_function_eV": {"clean": 5.95, "with_it": 5.24}, "d_band_centre_of_the_bonded_atoms_when_clean_eV": -2.18, "largest_move_of_a_slab_atom_Å": 0.19, "wavenumbers_cm-1": "648i 172 219 283 351 416 493 525 602 727 778 831 951 1093 1195 1223 1388 1486 3014 3140 3335", "structure_Å": "C1 0.00 0.00 2.78; H2 -1.25 0.44 1.70; H3 -0.02 0.72 3.61; H4 -0.46 -0.97 2.94; C5 0.93 0.15 1.76; N6 1.69 1.28 1.57; H7 1.89 1.87 2.39; Pt(s) -1.73 0.45 0.10; Pt(s) 0.86 -0.83 0.05; Pt(s) 0.56 2.27 0.01; Pt(s) 3.17 1.04 0.09"}}, "run_times": ["a search for a fragment's poses with the learned potential PET-MAD (83 atoms): 910 s on 16 vCPUs (Intel Xeon).", "a search for a step's saddles with the learned potential PET-MAD (83 atoms): 450 s on 16 vCPUs (Intel Xeon).", "rev-vdW-DF2 search for a saddle and its ends in our DFT code, with the learned potential PET-MAD choosing the steps, 2 runs (83 atoms): 884 to 2,134 s each on 16 vCPUs (Intel Xeon).", "rev-vdW-DF2 relaxation of a slab in our DFT code (76 atoms): 85 s on 16 vCPUs (Intel Xeon).", "rev-vdW-DF2 single point on a slab in our DFT code, with a search for lower electronic states, 3 runs (76 to 83 atoms): 26 to 851 s each on 16 vCPUs (AMD EPYC, Intel Xeon).", "r²SCAN+rVV10 single point on a slab in our DFT code, with a search for lower electronic states, 2 runs (76 to 83 atoms): 201 to 261 s each on 16 vCPUs (AMD EPYC).", "optB88-vdW single point on a slab in our DFT code, with a search for lower electronic states, 2 runs (76 to 83 atoms): 106 to 154 s each on 16 vCPUs (AMD EPYC, Intel Xeon).", "RPBE single point on a slab in our DFT code, with a search for lower electronic states, 2 runs (76 to 83 atoms): 88 to 94 s each on 16 vCPUs (Intel Xeon).", "searches for saddles and their ends with a learned potential, and not DFT (83 atoms): 16 s on one shared H100.", "rev-vdW-DF2 force constants of an adsorbate by finite differences in our DFT code, 2 runs (83 atoms): 361 to 841 s each on 16 vCPUs (Intel Xeon)."]}